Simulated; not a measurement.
{"formula": "V3Mo3Si2", "space_group": "Pmm2", "property": "orbital make-up of the electronic states", "method": {"name": "r²SCAN, with Löwdin's projections of the states", "program": "our DFT code", "known_error": "In our tests on 61 crystals, our DFT code and VASP agreed within 0.05 eV on a centre and 1 point on a share nine times in ten, but another choice of orbitals often changes a share by 10 to 60% of itself, and typically moves a centre by 0.1 eV, or by 0.3 for an early metal's d and 0.7 for a metal's p."}, "notes": ["Our DFT code projects the states on free atoms' orbitals, made orthogonal by Löwdin's method, and our own script averages over energy, so counts and shares are approximate.", "A shell's centre is the mean energy of the middle 80% of its filled states, over all its element's atoms, and its marks are the means around their 10% and 90% points. Its count includes its share of the bonds, so a formally empty shell has one too.", "Energies are from the Fermi level, and states are counted down to −17 eV. A shell may have gaps between its marks, so its centre is a mean and needn't be a level. Weight in a distant band can pull a mark far out, and the centre too.", "Densities of states are of both spins, and are converged to about 5%, except beside narrow peaks and in dips. Those at the Fermi level are averaged over about 0.1 eV, so beside a steep edge they take in its tail.", "The rest of the states lies in shells that aren't named, such as most elements' outer s, or in no orbital, as between the atoms. Most metals' empty p shells aren't projected on, so their neighbours' counts and shares take in part of that weight."], "structure": {"cell": {"a": 4.736, "b": 4.85, "c": 4.764}, "sites": [["V", "1a", 0, 0, 0], ["V", "2f", 0.2497, 0.5, 0.2497], ["Mo", "1a", 0, 0, 0.4977], ["Mo", "2h", 0.5, 0.2508, 0.7481], ["Si", "1b", 0, 0.5, 0.7559], ["Si", "1c", 0.5, 0, 0.2425]], "relaxed_in": "r²SCAN", "starting_structure": "a calculated one from the Open Quantum Materials Database"}, "values": {"filled_shells": {"V 3d": {"electrons_per_atom": 4.0, "centre_eV": -1.82, "lower_mark_eV": -4.2, "upper_mark_eV": -0.5}, "Mo 4d": {"electrons_per_atom": 5.4, "centre_eV": -2.79, "lower_mark_eV": -5.4, "upper_mark_eV": -0.8}, "Si 3p": {"electrons_per_atom": 3.0, "centre_eV": -3.95, "lower_mark_eV": -5.6, "upper_mark_eV": -1.5}}, "states_at_the_fermi_level_per_eV_per_atom": 0.37, "mean_states_per_eV_per_atom_in_ranges_from_the_fermi_level": {"−1.5 to 0 eV": 0.91, "−0.3 to 0 eV": 0.32, "0 to 0.3 eV": 0.45, "0 to 1.5 eV": 0.57}, "shares_at_the_fermi_level_percent": {"V 3d": 57, "Mo 4d": 32, "Si 3p": 5, "the rest": 5}, "states_at_the_fermi_level_per_eV_per_atom_of_its_element": {"V 3d": 0.57, "Mo 4d": 0.32, "Si 3p": 0.075}}, "ground_state": {"method": "r²SCAN", "program": "our DFT code", "energy_above_hull_meV_per_atom": 30, "magnetic_order": "none"}, "repeats": [{"of": "the analysis of the shells", "report": ["Our own script projected VASP's r²SCAN states of our DFT code's structure on free atoms' orbitals, made orthogonal by Löwdin's method, so counts and shares are approximate.", "Filled states per atom, of the shells that this analysis covers, with their centre, and in brackets their mean energies around the 10% and the 90% mark: V 3d, 4.0 electrons at −1.82 eV (−4.17 to −0.51); Mo 4d, 5.4 electrons at −2.80 eV (−5.39 to −0.84); Si 3p, 3.0 electrons at −3.96 eV (−5.62 to −1.46).", "Energies are from the Fermi level, and states are counted down to −17 eV. A shell may have gaps between its marks, and a little weight in a distant band can pull either one far out."]}, {"of": "the analysis of the Fermi level", "report": ["Our own script projected VASP's r²SCAN states of our DFT code's structure on free atoms' orbitals, made orthogonal by Löwdin's method, so counts and shares are approximate.", "States at the Fermi level, per eV and per atom of each element: V 3d 0.571, Mo 4d 0.320 and Si 3p 0.075. So the states there are 57% V 3d, 32% Mo 4d, 5% Si 3p and 5% in other orbitals.", "All the states, of both spins, per eV and atom: 0.373 at the Fermi level. Below it they average 0.323 over 0.3 eV and 0.915 over 1.5 eV, and above it 0.455 and 0.571.", "Within 1.5 eV of the Fermi level, and averaged over about 0.1 eV, that density is highest (1.50) at −0.90 eV, and stays above half of that from −1.48 to −0.43 eV. It is lowest (0.32) at −0.20 eV."]}], "notes_on_the_results": {"notes": ["Within 1.5 eV of the Fermi level the density of states, per eV and atom and averaged over about 0.1 eV, is highest (1.49) at −0.90 eV. It stays above half of that from −1.48 to −0.43 eV. Within 1.5 eV of the Fermi level it is lowest (0.32) at −0.15 eV.", "The remaining notes are on the crystal's structure and ground state.", "The crystal lies 30 meV per atom above another structure of this formula, one from the Materials Project in space group R32."]}, "run_times": {"this_property": ["Our DFT code, r²SCAN single point with density of states (8 atoms, 8×8×8 k-mesh, 14×14×14 k-mesh for the density of states): 35 s on 16 vCPUs (AMD EPYC)."]}}